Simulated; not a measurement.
{"formula": "PtInSn", "space_group": "F-43m", "property": "optical response and colour of a metal", "method": {"name": "r²SCAN", "program": "dft", "known_error": "In our tests on 21 metals, its reflectance near 633 nm missed the measured one by 4 percentage points in the median, but by 19 to 28 in copper, TiN and AuAl₂, and in an earlier test by 38 in VN."}, "notes": ["The spectrum is that of independent particles, without local fields or spin–orbit coupling. The free electrons' damping isn't calculated, but taken as 0.1 eV. The transitions between bands are smeared by 0.1 eV, and their lifetimes, which would smooth peaks and dips, are left out.", "A reflectance is a flat surface's at normal incidence, and the colour is that of its mirror reflection in daylight. They and ε are means over polarisations. The film is free-standing and has that mean ε, and the sunlight is AM1.5G. The sphere is far smaller than the wavelength, and a value for a range is a mean over photon energy. The dip is the lowest clear local minimum from 390 to 750 nm, and its place is only rough.", "The lowest plasmon is taken as the first energy at which ε₁ rises through zero with an ε₂ under 2, or under 5 if that zero is sharp. The strongest peak of energy loss can lie far higher. Over 8 eV ε₁ often grazes zero, so the plasmon can be many eV wide, and another zero could have counted. Its energy hasn't been tested against measurement."], "structure": {"cell": {"a": 6.429}, "sites": [["Pt", "4a", 0, 0, 0], ["In", "4c", 0.25, 0.25, 0.25], ["Sn", "4d", 0.75, 0.75, 0.75]], "relaxed_in": "r²SCAN", "starting_structure": "a calculated one from the Open Quantum Materials Database"}, "values": {"unscreened_plasma_energy_of_free_electrons_eV": 6.79, "lowest_plasmon_eV": 13.53, "interband_onset_eV": null, "reflectance_percent": {"450 nm": 56, "550 nm": 49, "633 nm": 48, "650 nm": 50}, "permittivity_at_633_nm": {"ε1": -1.1, "ε2": 12}, "dip_in_reflectance": {"wavelength_nm": 600, "reflectance_percent": 45}, "interband_ε2": {"0.5 eV": 30, "0.75 eV": 25, "1 eV": 17, "1.25 eV": 14, "1.5 eV": 13, "2 eV": 12, "3 eV": 16, "5 eV": 6.1}, "plasmonic_quality_−ε1/ε2_at_633_nm": 0.09, "colour_CIELAB": {"L*": 75, "a*": -1, "b*": -7, "C*": 7}, "sunlight_absorbed_by_an_opaque_piece_percent": 35, "daylight_through_a_10_nm_film_percent": 27, "absorption_of_a_small_sphere_in_water_um2_per_um3": {"400 to 700 nm": 16, "700 to 1350 nm": 6.4}, "mean_interband_ε2_from_800_to_2500_nm": 20}, "ground_state": {"method": "r²SCAN", "program": "dft", "energy_above_hull_meV_per_atom": 0, "magnetic_order": "none"}, "notes_on_the_results": {"notes": ["The mean ε₁ first rises through zero at 2.01 eV, but with an ε₂ of 13 that is too damped to count as a plasmon. The lowest zero that is sharp, or has little loss, is the plasmon at 13.53 eV.", "Up to 8 eV, the mean ε₂ of the transitions between bands has local peaks of 19 at 2.5 eV and 7.7 at 6.5 eV. It is already over 1 at 0.3 eV, the lowest energy that is looked at, so no onset is given. A clear window, in which it stays under 1 just above the plasmon, is looked for only where the plasmon lies under 5 eV.", "Between 0.5 and 5 eV, a small sphere of it in water absorbs with its most prominent peak at 4.17 eV, where its cross-section for each volume is 83 μm² per μm³ and ε is −3.2 + 5.3i. The sphere's plasmon needs ε₁ near −3.5 and a small ε₂."]}, "run_times": {"this_property": ["r²SCAN single point with independent-particle optics (3 atoms, 1,024 k-points, 25 empty bands, k·p interpolation between the k-points): 85 s on 4 vCPUs (AMD EPYC)."]}}